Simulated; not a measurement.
{"formula": "Y4Mg3Ru2", "space_group": "P2/m", "property": "relaxed structure and formation energy", "method": {"name": "r²SCAN", "program": "dft", "known_error": "On alloys and other crystals with few anions or none in our tests, it missed measured formation enthalpies by 0.05 eV per atom and volumes by 1.5% on average. Its competing phases and elements may have used any of our builds. Put on one zero, their energies agreed within 0.13 meV per atom in nine of ten, but about one magnetic run in fifty ended in another state."}, "notes": ["A learned potential took the relaxation's first steps, and DFT finished it. No distortion of lower symmetry was looked for, except any that an order of spins or orbitals brings, so the crystal may be unstable against one.", "The hull is built from a list of measured and predicted phases of these elements, in the same method. Most of those were relaxed by a learned potential and then loosely by DFT, which in a few left the potential's cell as it was.", "In our tests the cohesive energies of 22 transition metals missed by 0.4 eV per atom on average, and a compound carries its elements' errors in proportion.", "The states at the Fermi level are averaged over about 0.1 eV.", "A label such as Y1 counts that element's sites, in the structure's order.", "The formation energy is relative to hcp Y (ferromagnetic in r²SCAN, unlike the real metal; the moments lower that metal by about 40 meV per Y atom), hcp Mg and hcp Ru.", "Our list of phases has no other structure of this formula, so none was compared."], "values": {"formation_energy_eV_per_atom": -0.205, "energy_above_hull_meV_per_atom": 58, "cohesive_energy_eV_per_atom": 4.01, "band_gap_eV": 0.0, "states_at_fermi_level_per_eV_per_atom": 0.68, "unenhanced_sommerfeld_coefficient_mJ_per_K2_per_mol_of_atoms": 1.6, "density_g_per_cm3": 4.64, "volume_Å3_per_atom": 25.05, "magnetic_order": "none", "dimensions_of_bonding": 3, "is_polar": false, "nearest_neighbours_Å": {"Ru–Ru": 2.46, "Y–Ru": 2.73, "Mg–Ru": 2.87}, "neighbours": {"Y1": "2 Ru at 2.73 Å (94° apart), 6 Mg (2 at 3.19, 2 at 3.35 and 2 at 3.45 Å) and 3 Y (1 at 3.56, 1 at 3.58 and 1 at 3.64 Å)", "Y2": "4 Ru (2 at 2.87 and 2 at 3.15 Å), 6 Mg (2 at 3.40, 2 at 3.47 and 2 at 3.62 Å) and 2 Y at 3.56 and 3.64 Å", "Mg1": "2 Ru at 3.06 Å and 8 Y (4 at 3.19 and 4 at 3.47 Å)", "Mg2": "1 Ru at 2.87 Å, 1 Mg at 3.18 Å and 8 Y at 3.35 to 3.62 Å", "Ru": "1 Ru at 2.46 Å, 6 Y (2 at 2.73, 2 at 2.87 and 2 at 3.15 Å) and 2 Mg at 2.87 and 3.06 Å"}, "lowest_mixture_of_other_formulas": [{"formula": "Y2Mg2Ru", "space_group": "I4/mmm", "share_of_atoms": 0.556, "formation_energy_eV_per_atom": -0.246, "structure_is_by_analogy": true}, {"formula": "Y2MgRu", "space_group": "P4/mmm", "share_of_atoms": 0.444, "formation_energy_eV_per_atom": -0.285, "structure_is_by_analogy": true}], "energy_above_that_mixture_meV_per_atom": 58}, "structure": {"cell": {"a": 7.357, "b": 3.991, "c": 8.156, "beta": 109.68}, "sites": [["Y", "2m", 0.091, 0, 0.7331], ["Y", "2m", 0.402, 0, 0.1866], ["Mg", "1b", 0, 0.5, 0], ["Mg", "2n", 0.2875, 0.5, 0.5085], ["Ru", "2n", 0.3487, 0.5, 0.8749]], "relaxed_in": "r²SCAN", "before_relaxation": {"source": "a calculated one, made by putting other elements into a structure from the Materials Project or the Crystallography Open Database and relaxing it with the learned potential PET-OMat", "space_group": "P2/m", "cell": {"a": 7.517, "b": 3.872, "c": 8.151, "beta": 108.06}, "sites": [["Y", "2m", 0.0898, 0, 0.726], ["Y", "2m", 0.3998, 0, 0.1778], ["Mg", "1b", 0, 0.5, 0], ["Mg", "2n", 0.2947, 0.5, 0.5112], ["Ru", "2n", 0.3391, 0.5, 0.8813]]}}, "notes_on_the_results": {"notes": ["No lower state came from starting with parallel or opposed spins."]}, "run_times": {"relaxation_and_ground_state": ["The learned potential PET-MAD, first guess at the structure, which DFT may not use (9 atoms): 9 s on 4 vCPUs (AMD EPYC).", "r²SCAN single point, 12 runs: from 5 s (9 atoms, 144 k-points, light settings) to 89 s (18 atoms, 80 k-points, spin-polarised, light settings) on 4 vCPUs, summing to 6.4 min.", "r²SCAN relaxation (9 atoms, 168 k-points, 9 steps): 39 s on 4 vCPUs (Intel Xeon 6975P-C).", "r²SCAN single point with band energies (9 atoms, 192 k-points, bands at 297 k-points): 32 s on 4 vCPUs (Intel Xeon 6975P-C).", "Together these used 31 vCPU-minutes."]}}